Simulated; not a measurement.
{"title": "Cl* + H* → HCl(g), at the two atoms of one dimer (Si–Cl and Si–H) on Si(001)-2×1, with one As atom in the nearest like top site that isn't bonded to the site", "sort": "recombinative desorption", "process": "epitaxy on Si from the vapour, or its doping, pretreatment or contamination", "equation": "Cl* + H* → HCl(g)", "surface": "Si(001)-2×1, with one As atom in the nearest like top site that isn't bonded to the site: rows of dimers, eight to a cell. It is clean but for the reacting site. The site is the two atoms of one dimer (Si and Si), of which the first bears Cl and the second H. In the equation, * marks a group on the surface.", "series": [{"series": "recombinative desorption, as a guest atom changes (reaction: Cl* + H* → HCl(g); crystal: Si; face: (001)-2×1; cover of the other sites: none; at the two atoms of one dimer (Si–Cl and Si–H))", "what_changes": "a guest atom", "here": "with one As atom in the nearest like top site that isn't bonded to the site"}, {"series": "recombinative desorption, as the reaction changes (crystal: Si; face: (001)-2×1; cover of the other sites: none; site: the two atoms of one dimer; a guest atom: with one As atom in the nearest like top site that isn't bonded to the site)", "what_changes": "the reaction", "here": "Cl* + H* → HCl(g), at the two atoms of one dimer (Si–Cl and Si–H)"}, {"series": "recombinative desorption, as the cover of the other sites changes (reaction: Cl* + H* → HCl(g); crystal: Si; face: (001)-2×1; a guest atom: with one As atom in the nearest like top site that isn't bonded to the site; at the two atoms of one dimer (Si–Cl and Si–H))", "what_changes": "the cover of the other sites", "here": "none"}, {"series": "recombinative desorption, as the site changes (reaction: Cl* + H* → HCl(g); crystal: Si; face: (001)-2×1; cover of the other sites: none; a guest atom: with one As atom in the nearest like top site that isn't bonded to the site)", "what_changes": "the site", "here": "at the two atoms of one dimer (Si–Cl and Si–H)"}], "method": {"slab": "The slab has 7 atomic layers, and was built at the bulk's r²SCAN+rVV10 lattice constants. Its lowest two layers are held, as is the underside's ending of H. The top's reconstruction and cover were chosen, and weren't tested against others. For this record DFT relaxed all but the 64 held atoms of the slab's 146 (Si₁₁₁AsH₃₃Cl), in a periodic cell of 15.37 by 15.37 Å at 90° (2.36 nm²) that is 25 Å high.", "dft": "Plane-wave PAW DFT in our DFT code, with a cutoff of 510 eV (around which the plane waves fade out), the single k-point (0.25, 0.25), Gaussian smearing of 0.02 eV and a dipole correction. Each gas is one molecule in a box, at the same cutoff. Structures were converged on r²SCAN+rVV10's own forces, to 0.03 eV/Å unless a doubt says otherwise, by our optimiser, in which a learned potential only chooses the next point. Each energy is then a single point with a search for lower electronic states, magnetic ones included. The values in HSE06-D3(BJ), rev-vdW-DF2 and RPBE are such single points on r²SCAN+rVV10's structures, and not those methods' own minima or saddles. RPBE has no dispersion term, so can put a state that dispersion binds, as it does a large adsorbed molecule, far too high.", "search": "Paths were searched with the potential PET-MAD (PET-MAD-S 1.6, learned from r²SCAN without spin), with D3(BJ) added. From 3 choices of reacting atoms it relaxed 96 poses with the bonds half made, tried to climb from 5 of them to saddles, and drove the bonds from 10 other starts, and found 8 paths, repeats included. One of the lowest paths was then tried in DFT. Each saddle has a negative curvature in DFT, and was followed down on both sides. A lower path, or another reaction altogether, may exist.", "zero_point_terms": "They are harmonic, from the vibrations of 8 atoms at and around the reacting bonds, with all the others held. Each is for r²SCAN+rVV10's own states, and needn't suit a method whose value is between others.", "warnings": "The optimiser's points go through the program's interface for dynamics, which can warn of a trajectory's energy whenever the search jumps to an unrelated structure. A real change of electronic state at a given structure shows against its single point, and is then listed as a doubt."}, "known_errors": ["This sort of step missed our check against measurements. Against 6 measured barriers to the desorption of H₂ from Si, Ge and diamond, and of HCl and HBr from Ge, with zero-point terms added and the lowest of our mechanisms for each, r²SCAN+rVV10 was off by 0.33 eV on average (15% of their mean size), and too high in 4. On the same structures the error was 0.34 eV (15%) in HSE06-D3(BJ), 0.43 eV (19%) in rev-vdW-DF2, 0.49 eV (21%) in RPBE. Of 8 differences over 0.3 eV between those cases, r²SCAN+rVV10 had the right sign in 8, and was off by 0.63 eV (39%) on average. Most of the references rest on desorption peaks with an assumed prefactor, and are uncertain by about 15%. The largest misses, on diamond, are each for one mechanism. ", "In 94 random steps of this kind, a second search with two to four times the tries found a path more than 0.1 eV lower, or one with no barrier, in 6, where barriers averaged 1.0 eV. Six slower ones hadn't ended, and neither search can find a mechanism that wasn't among its routes.", "On our structures, mostly of non-metals, VASP's single points repeated 133 of r²SCAN+rVV10's barriers to 0.008 eV on average (1% of their mean size), and 159 reaction energies to 0.012 eV (1%). A finer k-mesh moved such values by under 0.01 eV on average (under 1%), and by 0.17 eV at most.", "Energies are electronic ones, extrapolated to no smearing, with no zero-point, thermal or entropy terms and no spin–orbit coupling. They hold for this slab and coverage, and the slab's size wasn't varied for this case."], "doubts": ["Some of these results are doubtful; see the notes after them."], "reacting_bonds": {"site_and_mechanism": "the two groups join and leave", "bonds_to_form": ["Cl146–H145"], "bonds_to_break": ["Si12–H145"], "pairs_that_the_search_drew_together": ["Si12–Cl146"], "bonds_free_to_break_or_stay": ["Si11–Cl146"]}, "outcome": "One saddle was found on the path. The path's largest rise is from the surface before the step to the products apart.", "values": [{"quantity": "barrier", "definition": "The energy of the saddle less that of the surface before the step.", "eV": {"r²SCAN+rVV10": 2.79, "HSE06-D3(BJ)": 2.71, "rev-vdW-DF2": 2.54, "RPBE": 2.51}, "agreement": "The slab's 3 methods with dispersion span 0.25 eV, or 9% of r²SCAN+rVV10's value.", "zero_point_term_to_add_eV": {"r²SCAN+rVV10": -0.05}}, {"quantity": "reverse barrier", "definition": "The energy of the saddle less that of the path's end.", "eV": {"r²SCAN+rVV10": 0.06, "HSE06-D3(BJ)": 0.05, "rev-vdW-DF2": 0.07, "RPBE": -0.01}, "agreement": "The slab's 3 methods with dispersion span 0.02 eV.", "zero_point_term_to_add_eV": {"r²SCAN+rVV10": -0.01}}, {"quantity": "largest rise", "definition": "Each method's own largest rise from one state to a later one, between the reactants and the products, among the states that it calculated. In r²SCAN+rVV10 it's from the surface before the step to the products apart.", "eV": {"r²SCAN+rVV10": 2.96, "HSE06-D3(BJ)": 2.89, "rev-vdW-DF2": 2.69, "RPBE": 2.52}, "agreement": "The slab's 3 methods with dispersion span 0.27 eV, or 9% of r²SCAN+rVV10's value.", "zero_point_term_to_add_eV": {"r²SCAN+rVV10": -0.08}}, {"quantity": "reaction energy", "definition": "The energy of the products apart less that of the surface before the step. It's negative where the step releases energy. The surface after is the lowest of 3 relaxed forms.", "eV": {"r²SCAN+rVV10": 2.96, "HSE06-D3(BJ)": 2.89, "rev-vdW-DF2": 2.69, "RPBE": 2.38}, "agreement": "The slab's 3 methods with dispersion agree on the sign, and span 0.27 eV, or 9% of r²SCAN+rVV10's value. RPBE, without dispersion, has the same sign as r²SCAN+rVV10.", "zero_point_term_to_add_eV": {"r²SCAN+rVV10": -0.08}}, {"quantity": "reaction energy before anything leaves", "definition": "The energy of the path's end less that of the surface before the step.", "eV": {"r²SCAN+rVV10": 2.73, "HSE06-D3(BJ)": 2.66, "rev-vdW-DF2": 2.47, "RPBE": 2.52}, "agreement": "The slab's 3 methods with dispersion agree on the sign, and span 0.26 eV, or 10% of r²SCAN+rVV10's value. RPBE, without dispersion, has the same sign as r²SCAN+rVV10.", "zero_point_term_to_add_eV": {"r²SCAN+rVV10": -0.04}}, {"quantity": "desorption energy of what leaves", "definition": "The energy of the products apart less that of the path's end. It includes the surface's relaxation afterwards, and no barrier to it was searched for.", "eV": {"r²SCAN+rVV10": 0.23, "HSE06-D3(BJ)": 0.24, "rev-vdW-DF2": 0.22, "RPBE": -0.14}, "agreement": "The slab's 3 methods with dispersion agree on the sign, and span 0.02 eV, or 9% of r²SCAN+rVV10's value. RPBE, without dispersion, has the opposite sign to r²SCAN+rVV10.", "zero_point_term_to_add_eV": {"r²SCAN+rVV10": -0.04}}], "rate_constants": {"about": "log₁₀ of rates in s⁻¹ over one saddle at one site, by harmonic transition-state theory. Each takes its method's energies, and r²SCAN+rVV10's quantum vibrations of the atoms that the zero-point terms cover, with those under 50 cm⁻¹ raised to that. The spread is that of the methods with dispersion. It isn't the whole error, since tunnelling, other paths, anharmonic motion and the other atoms' entropy are left out. None is given where a barrier is too low for the theory, or from a molecule that the method binds by under 3kT. They haven't been checked against measurements, and aren't rates of growth or etching.", "tables": [{"of": "From the surface before the step over the saddle. The products lie above this saddle, so the whole step can be far slower.", "rates": [{"celsius": 400, "log10_per_second": {"r²SCAN+rVV10": -6.1, "HSE06-D3(BJ)": -5.5, "rev-vdW-DF2": -4.3, "RPBE": -4.0}, "spread_in_decades": 1.8}, {"celsius": 600, "log10_per_second": {"r²SCAN+rVV10": -1.3, "HSE06-D3(BJ)": -0.8, "rev-vdW-DF2": 0.1, "RPBE": 0.3}, "spread_in_decades": 1.4}, {"celsius": 800, "log10_per_second": {"r²SCAN+rVV10": 1.7, "HSE06-D3(BJ)": 2.1, "rev-vdW-DF2": 2.9, "RPBE": 3.0}, "spread_in_decades": 1.2}, {"celsius": 1000, "log10_per_second": {"r²SCAN+rVV10": 3.8, "HSE06-D3(BJ)": 4.1, "rev-vdW-DF2": 4.8, "RPBE": 4.9}, "spread_in_decades": 1.0}]}]}, "notes": ["HSE06-D3(BJ)'s values are less sure, since the program warned of the surface before the step, the saddle, the path's end and the surface after the step (dispersion reference change)."], "states": {"about": "All of these are r²SCAN+rVV10's, unless a key names another method. An atom's number is its place in the cell, and a bonded neighbour is any atom within about 1.3 times the sum of the covalent radii, which at a saddle can be a mere contact. Energies count from the surface before the step, with any arriving gas far away. An imaginary wavenumber is from DFT's curvature along a direction that the optimiser's model gave, so its size is a lower limit. Stiff vibrations are the harmonic ones above 1300 cm⁻¹, of the atoms around the reacting bonds alone. Bader's charges are left out where their basins were doubtful, and on a slab with covalent bonds between like atoms, where their signs can mislead. Löwdin's are on another scale, and are too positive by the electrons that their orbitals miss, as their mean shows. Atoms' moments are Hirshfeld's. A slab's gap and edges are those of the whole thin slab at its k-points, surface states and underside included, so they aren't the material's own. Those points omit Γ, so they can overstate even the slab's gap, and serve only to compare states. Where a molecule has no bound empty level, its LUMO is a state of its box. The dipole is the whole cell's, and is positive where its positive end is on top.", "in_order": [{"state": "the surface before the step", "is": "a minimum", "energy_eV": 0.0, "lengths_Å": {"Cl146–H145": 3.72, "Si12–H145": 1.49, "Si12–Cl146": 3.72, "Si11–Cl146": 2.08}, "stiff_vibrations_per_cm": [2170], "bonded_neighbours_Å": {"Si11": "Cl146 2.08, Si27 2.36, Si23 2.37, Si12 2.41", "Si12": "H145 1.49, Si24 2.35, Si28 2.36, Si11 2.41", "H145": "Si12 1.49", "Cl146": "Si11 2.08"}, "loewdin_charges_e": {"Si11": 0.38, "Si12": 0.15, "H145": -0.03, "Cl146": -0.23, "mean of all atoms": 0.04}, "moments_muB": {"cell": 1.0, "Si8": 0.58}, "gap_eV": {"r²SCAN+rVV10": 0.63, "HSE06-D3(BJ)": 1.0}, "band_edges_from_the_vacuum_eV": {"r²SCAN+rVV10": {"highest_filled": -5.38, "lowest_empty": -4.75}, "HSE06-D3(BJ)": {"highest_filled": -5.55, "lowest_empty": -4.55}}, "dipole_e_Å": -0.38}, {"state": "the path's start", "is": "a minimum", "energy_eV": 0.0, "lengths_Å": {"Cl146–H145": 3.73, "Si12–H145": 1.49, "Si12–Cl146": 3.73, "Si11–Cl146": 2.08}}, {"state": "the saddle", "is": "a saddle", "energy_eV": 2.79, "lengths_Å": {"Cl146–H145": 1.29, "Si12–H145": 3.7, "Si12–Cl146": 4.09, "Si11–Cl146": 2.91}, "angles_deg": {"Si12–H145–Cl146": 99, "Si11–Cl146–H145": 89}, "imaginary_wavenumber_per_cm": 125, "stiff_vibrations_per_cm": [2905], "bonded_neighbours_Å": {"Si11": "Si12 2.32, Si27 2.34, Si23 2.35", "Si12": "Si11 2.32, Si24 2.38, Si28 2.39", "H145": "Cl146 1.29", "Cl146": "H145 1.29"}, "loewdin_charges_e": {"Si11": 0.24, "Si12": -0.17, "H145": 0.29, "Cl146": -0.09, "mean of all atoms": 0.04}, "moments_muB": {"cell": 1.0, "Si8": 0.57}, "gap_eV": {"r²SCAN+rVV10": 0.51, "HSE06-D3(BJ)": 0.87}, "dipole_e_Å": -0.1}, {"state": "the path's end", "is": "a minimum", "energy_eV": 2.73, "lengths_Å": {"Cl146–H145": 1.33, "Si12–H145": 4.11, "Si12–Cl146": 3.97, "Si11–Cl146": 2.69}, "stiff_vibrations_per_cm": [2273], "bonded_neighbours_Å": {"Si11": "Si12 2.35, Si27 2.35, Si23 2.36, Cl146 2.69", "Si12": "Si11 2.35, Si24 2.38, Si28 2.39", "H145": "Cl146 1.33", "Cl146": "H145 1.33, Si11 2.69"}, "loewdin_charges_e": {"Si11": 0.26, "Si12": -0.15, "H145": 0.24, "Cl146": -0.06, "mean of all atoms": 0.04}, "moments_muB": {"cell": 1.0, "Si8": 0.58}, "gap_eV": {"r²SCAN+rVV10": 0.5, "HSE06-D3(BJ)": 0.86}, "dipole_e_Å": -0.22}, {"state": "the surface after the step", "is": "a minimum", "bonded_neighbours_Å": {"Si11": "Si12 2.31, Si27 2.38, Si23 2.39", "Si12": "Si11 2.31, Si24 2.33, Si28 2.33"}, "loewdin_charges_e": {"Si11": -0.13, "Si12": 0.23, "mean of all atoms": 0.04}, "moments_muB": {"cell": 1.0, "Si8": 0.57}, "gap_eV": {"r²SCAN+rVV10": 0.6, "HSE06-D3(BJ)": 0.97}, "band_edges_from_the_vacuum_eV": {"r²SCAN+rVV10": {"highest_filled": -5.33, "lowest_empty": -4.72}, "HSE06-D3(BJ)": {"highest_filled": -5.48, "lowest_empty": -4.52}}, "dipole_e_Å": -0.32}, {"state": "the leaving gas", "is": "a molecule of HCl", "lengths_Å": {"Cl146–H145": 1.28}, "stiff_vibrations_per_cm": [2973], "bonded_neighbours_Å": {"H145": "Cl146 1.28", "Cl146": "H145 1.28"}, "loewdin_charges_e": {"H145": 0.28, "Cl146": -0.19, "mean of all atoms": 0.05}, "homo_lumo_gap_eV": {"r²SCAN+rVV10": 7.77, "HSE06-D3(BJ)": 8.29}}]}, "structures": {"about": "Positions in Å of the reacting groups and the atoms that hold them, with the vacuum along +z. The slab is periodic in its plane, so two bonded atoms may be printed a cell apart. The minima and saddles are r²SCAN+rVV10's.", "the path's start": "Si11 8.42 7.66 14.96; Si12 10.83 7.70 14.99; Si23 7.82 5.71 13.74; Si24 11.41 5.78 13.76; Si27 7.78 9.58 13.74; Si28 11.41 9.66 13.81; H145 11.32 7.67 16.40; Cl146 7.62 7.66 16.87", "the saddle": "Si11 8.74 7.66 14.59; Si12 10.97 7.70 15.24; Si23 7.83 5.68 13.72; Si24 11.40 5.85 13.80; Si27 7.78 9.62 13.75; Si28 11.39 9.59 13.84; H145 8.27 6.74 17.57; Cl146 7.36 7.54 17.15", "the path's end": "Si11 8.73 7.63 14.67; Si12 11.00 7.69 15.27; Si23 7.86 5.70 13.64; Si24 11.41 5.88 13.79; Si27 7.78 9.59 13.79; Si28 11.39 9.57 13.85; H145 7.67 5.69 16.61; Cl146 7.48 6.96 16.95"}, "notes_on_the_results": {"doubts": ["At the saddle none of the step's own bonds is clearly forming or breaking: each is either well beyond a bond's length or little changed by the unstable mode, in which H145 moves most. So it's either a very loose saddle or that of another motion on the way, such as a group's turning. Values that rest on it are this path's, and a better path may lie lower."]}, "run_times": ["relaxations with the learned potential PET-MAD and D3(BJ) (146 atoms): 90 s on 8 vCPUs (AMD EPYC).", "r²SCAN+rVV10 relaxation in our DFT code, with the learned potential PET-MAD choosing the steps, 7 runs (144 to 146 atoms): 244 to 1,055 s each on 16 vCPUs (AMD EPYC, Intel Xeon).", "r²SCAN+rVV10 single point in our DFT code, with a search for lower electronic states, 10 runs (144 to 146 atoms): 155 to 344 s each on 16 vCPUs (AMD EPYC, Intel Xeon).", "search for the step's paths with the learned potential PET-MAD and D3(BJ) (146 atoms): 2,999 s on 16 vCPUs (Intel Xeon).", "r²SCAN+rVV10 search for saddles and their ends in our DFT code, with the learned potential PET-MAD choosing the steps (146 atoms): 1,638 s on 16 vCPUs (AMD EPYC).", "r²SCAN+rVV10 relaxation of a molecule in our DFT code, with the learned potential PET-MAD choosing the steps (2 atoms): 31 s on 8 vCPUs (AMD EPYC).", "r²SCAN+rVV10 single point of a molecule in our DFT code, with a search for lower electronic states (2 atoms): 27 s on 8 vCPUs (AMD EPYC).", "rev-vdW-DF2 single point of a molecule in our DFT code, with a search for lower electronic states (2 atoms): 13 s on 8 vCPUs (Intel Xeon).", "RPBE single point of a molecule in our DFT code, with a search for lower electronic states (2 atoms): 8 s on 8 vCPUs (Intel Xeon).", "HSE06-D3(BJ) single point of a molecule in our DFT code, with a search for lower electronic states (2 atoms): 14 s on 8 vCPUs (Intel Xeon).", "rev-vdW-DF2 single point in our DFT code, with a search for lower electronic states (146 atoms): 115 s on 16 vCPUs (AMD EPYC).", "RPBE single point in our DFT code, with a search for lower electronic states (146 atoms): 105 s on 16 vCPUs (AMD EPYC).", "HSE06-D3(BJ) single point in our DFT code, with a search for lower electronic states (146 atoms): 26 s on one H200.", "rev-vdW-DF2 single points on 3 structures in our DFT code, with a search for lower electronic states (146 atoms): 642 s on 16 vCPUs (Intel Xeon).", "RPBE single points on 3 structures in our DFT code, with a search for lower electronic states (146 atoms): 346 s on 16 vCPUs (AMD EPYC).", "HSE06-D3(BJ) single points on 3 structures in our DFT code, with a search for lower electronic states (146 atoms): 65 s on one H200.", "r²SCAN+rVV10 force constants by finite differences in our DFT code, 4 runs (144 to 146 atoms): 1,079 to 1,686 s each on 16 vCPUs (AMD EPYC).", "r²SCAN+rVV10 force constants by finite differences in our DFT code (2 atoms): 35 s on 8 vCPUs (Intel Xeon)."]}